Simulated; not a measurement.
{"formula": "MgTi4Ir5", "space_group": "P4/mmm", "property": "Mössbauer parameters", "of": {"nucleus": "193Ir"}, "method": {"name": "r²SCAN", "program": "dft", "known_error": "These runs use's own PAW data, which differ from the ground state's."}, "notes": ["Spin–orbit coupling is left out, which can move the gradients at and beside Ir. In our tests it moved some heavy elements' by next to nothing, and Bi's in Bi₂Se₃ by over half."], "structure": {"cell": {"a": 2.972, "c": 16.889}, "sites": [["Mg", "1a", 0, 0, 0], ["Ti", "2g", 0, 0, 0.1952], ["Ti", "2g", 0, 0, 0.3982], ["Ir", "1d", 0.5, 0.5, 0.5], ["Ir", "2h", 0.5, 0.5, 0.1064], ["Ir", "2h", 0.5, 0.5, 0.296]], "relaxed_in": "r²SCAN", "starting_structure": "a calculated one from the Alexandria database"}, "values": {"sites": {"Ir1": {"isomer_shift_mm_per_s": 1.23, "quadrupole_splitting_mm_per_s": 0.96, "Vzz_1e21_V_per_m2": 6.25, "asymmetry": 0, "Vzz_axis": "along c"}, "Ir2": {"isomer_shift_mm_per_s": 1.03, "quadrupole_splitting_mm_per_s": 2.07, "Vzz_1e21_V_per_m2": 13.4, "asymmetry": 0, "Vzz_axis": "along c"}, "Ir3": {"isomer_shift_mm_per_s": 1.21, "quadrupole_splitting_mm_per_s": 0.91, "Vzz_1e21_V_per_m2": 5.9, "asymmetry": 0, "Vzz_axis": "along c"}}, "mean_isomer_shift_mm_per_s": 1.14}, "ground_state": {"method": "r²SCAN", "program": "dft", "energy_above_hull_meV_per_atom": 31, "magnetic_order": "none"}, "notes_on_the_results": {"notes": ["The parameters are for atoms at rest. Velocities are for the γ ray of 73 keV. The splitting has the sign of eQVzz, for the ground level's tabulated quadrupole moment Q of +751 mb (Stone, IAEA, INDC(NDS)-0833, 2021). A site's number counts its element's sites in the structure's order.", "By Löwdin's projections in the DFT code, Ir1's d orbitals hold 8.01 electrons, and dxy + dx²−y² − (dxz + dyz)/2 − dz² is −0.12, with z along the axis of Vzz; Ir2's d orbitals hold 8.19 electrons, and dxy + dx²−y² − (dxz + dyz)/2 − dz² is −0.11, with z along the axis of Vzz; Ir3's d orbitals hold 8.01 electrons, and dxy + dx²−y² − (dxz + dyz)/2 − dz² is −0.10, with z along the axis of Vzz. These counts move charge from anions to cations, so they compare only between sites with like neighbours, and to about 0.03 electron. A positive imbalance makes Vzz more positive, but uneven p orbitals, which aren't counted, often outweigh it.", "The isomer shift is against Ir metal, from the density at the nucleus by a straight line that is fitted to the measured shifts of 7 sites. So few sites make the known error itself unsure, and five of them are complex ions, which we calculated in salts of our own choice."]}, "run_times": {"this_property": ["r²SCAN single point with electric field gradients (10 atoms, 2,646 k-points): 46 s on 4 vCPUs (Intel Xeon).", "r²SCAN single point with electric field gradients on a coarser k-mesh as a check (10 atoms, 1,350 k-points): 22 s on 4 vCPUs (AMD EPYC).", "r²SCAN single point (10 atoms, 576 k-points): 28 s on 4 vCPUs (AMD EPYC).", "Together these used 6.4 vCPU-minutes."]}}